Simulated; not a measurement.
{"formula": "Zn2P2O7", "space_group": "C2/m", "property": "point defect", "of": {"defect": "Eu on Zn's site"}, "method": {"name": "HSE06 supercell at one k-point, with the atoms held where r²SCAN left them after a search in PBEsol, and corrected for its size", "program": "VASP 6.6.1, with our DFT code for the band gap and the permittivities, and pydefect 0.10.1 for the correction", "known_error": "Levels of a 4f shell weren't checked against measurement, but in r²SCAN Eu's lay 1.1 and 2.9 eV nearer the valence band, in two crystals, than an empirical model of spectra puts them."}, "notes": ["Charges from +3 to −1 were calculated, in a supercell of 88 atoms whose images lie 9.7 Å apart. There, at one k-point, VASP relaxed 15 defect structures with PBEsol, and then, with r²SCAN, the best at each charge that the defect held. A relaxation stops, often at its first step in the second functional, once it is predicted to gain under 4 meV more in the first or 8 meV in the second, and that gain is counted. One that runs out of steps may have up to 50 meV left. The size correction (after Kumagai and Oba) uses a static permittivity of 8 to 27 by axis.", "Each charge's spin was set by Hund's rule.", "The remaining notes are on the crystal's structure and ground state.", "A real form can lie above another if it is made at high pressure or temperature. DFT can also misrank two forms, as r²SCAN puts rutile above anatase, and hcp Co above bcc.", "The gap in r²SCAN is typically 20 to 30% too narrow, by our tests."], "caution": "Some of these results are doubtful; see the notes after them.", "structure": {"cell": {"a": 6.563, "b": 8.263, "c": 4.513, "beta": 104.86}, "sites": [["Zn", "4g", 0, 0.3094, 0], ["P", "4i", 0.2157, 0, 0.4071], ["O", "2c", 0, 0, 0.5], ["O", "4i", 0.382, 0, 0.7136], ["O", "8j", 0.2224, 0.153, 0.222]], "relaxed_in": "r²SCAN", "starting_structure": "a calculated one from the Materials Project"}, "values": {"stable_charges": null, "transition_levels": null}, "ground_state": {"method": "r²SCAN", "program": "our DFT code", "energy_above_hull_meV_per_atom": 10, "magnetic_order": "none"}, "notes_on_the_results": {"notes": ["VASP then ran HSE06 on three of the defect's structures and on the perfect cell, with the atoms held. Those are the states that were stable in r²SCAN or might become so, and the hybrid hasn't tested any other charge. The valence-band top is the perfect cell's highest level, moved by r²SCAN's step from its k-point to the true top, and the gap of 5.9 eV is HSE06's by our DFT code.", "Its levels in HSE06 aren't settled, since not every run finished soundly.", "Counting from the valence-band top, the study from r²SCAN's energies, in the same gap, has (+1/0) at 3.36 eV.", "These further numbers aren't settled. HSE06 has only a state at a charge of +1, and so no level.", "The remaining notes are on the crystal's structure and ground state.", "The crystal lies 10 meV per atom above another structure of this formula, one from the Materials Project in space group Pbcm."]}, "run_times": {"this_property": ["Our DFT code, r²SCAN single point (11 atoms, 80 k-points): 6 s on 4 vCPUs (Intel Xeon).", "Our DFT code, HSE06 single point with band energies (11 atoms, 48 k-points, bands at 1 k-point): 12 s on 16 vCPUs (Intel Xeon).", "Our DFT code, r²SCAN single point with band energies (11 atoms, 192 k-points, bands at 4 k-points): 8 s on 4 vCPUs (Intel Xeon).", "Our DFT code, r²SCAN DFPT Γ-point phonons, permittivity and Born charges with their ground state (11 atoms, 80 k-points): 1.7 min on 16 vCPUs (Intel Xeon).", "pydefect, finite-size charge corrections, 17 runs: 2 to 3 s each on 4 vCPUs (Intel Xeon), summing to 39 s.", "Its runs, timed or not, include those on the perfect crystal, and the semilocal search for the defect's structures."]}}